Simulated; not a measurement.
{"series": "On the (110) face of a rutile difluoride, Sn(acac)₂ hands one acac to a metal atom, and leaves with one of the surface's halogen atoms", "what_changes": "the compound", "about": "These values are gathered from the members' own records, and the series may have further members that aren't given here. A pair of members is compared in the methods that have both. The methods disagree on it if two put it in opposite orders, each by more than any stated margin, and it's otherwise too close to tell if one is within that margin. Signs are counted likewise. A percentage is null where the mean size is within the margin. Agreement between methods doesn't show that they're right.", "quantities": [{"quantity": "the reaction energy, in eV", "methods_and_checks": ["A model of a step in thermal atomic layer etching. Materials and reagents are varied systematically, so this pair needn't be a known or workable etch. A star marks what is bound to the surface. Each gas is the one written molecule, though some would condense or form dimers, as those of Al and Ga do strongly. Plane-wave PAW DFT on slabs in the DFT code, with no zero-point terms. A learned potential proposed the structures, r²SCAN+rVV10 converged them, and any other method is a single point on those. This sort missed our check against the temperatures at which chlorosilanes begin to exchange Cl for F on fluoride powders, which tests only an order. Over 14 cases, the path's highest point over the free reagent in r²SCAN+rVV10 put 16 of 22 like pairs (73%) in the measured order, where the mark was 75% and chance gives 50%. No other reagent or sort of surface was tested. Si(CH₃)₄, which doesn't react, lay above SiCl₄ on 5 of the 5 fluorides that have both values, where the mark was 5 of 6. No single step's measured barrier was found. RPBE has no dispersion term, so can put a state that dispersion binds, as it does a large adsorbed molecule, far too high. The methods' agreement is therefore also counted without it. A search with twice the effort and another seed led DFT to a highest saddle or a product over 0.1 eV lower in 8 of 28 repeated cases (by up to 1.19 eV), and to another sort of outcome in 3. On bare oxides alone, it found a lower one in 4 of 7. "], "members": [{"member": "MgF₂", "note": "F* + Sn(acac)₂ → acac* + SnF(acac). acac is acetylacetonate. Its own record lists a doubt.", "r²SCAN+rVV10": -0.58, "HSE06-D3(BJ)": -0.68, "rev-vdW-DF2": -0.48, "RPBE": -0.18, "ωB97M-V": -0.59}, {"member": "ZnF₂", "note": "F* + Sn(acac)₂ → acac* + SnF(acac). acac is acetylacetonate.", "r²SCAN+rVV10": -0.71, "HSE06-D3(BJ)": -0.69, "rev-vdW-DF2": -0.57, "RPBE": -0.12, "ωB97M-V": -0.69}], "agreement": {"margin": 0.03, "all methods but RPBE": {"on_each_member's_sign": {"agree": 2, "disagree": 0}, "on_each_pair's_order": {"agree": 0, "disagree": 0, "too_close_to_tell": 1}}, "all methods": {"on_each_member's_sign": {"agree": 2, "disagree": 0}, "on_each_pair's_order": {"agree": 0, "disagree": 1}}, "HSE06-D3(BJ) against r²SCAN+rVV10": {"on_each_member's_sign": {"agree": 2, "disagree": 0}, "on_each_pair's_order": {"agree": 0, "disagree": 0, "too_close_to_tell": 1}, "mean_difference": -0.04, "mean_absolute_difference_as_percent_of_the_mean_size": 9.3, "mean_absolute_difference_in_changes_between_members_as_percent_of_their_mean_size": 92.3}, "rev-vdW-DF2 against r²SCAN+rVV10": {"on_each_member's_sign": {"agree": 2, "disagree": 0}, "on_each_pair's_order": {"agree": 1, "disagree": 0}, "mean_difference": 0.12, "mean_absolute_difference_as_percent_of_the_mean_size": 18.6, "mean_absolute_difference_in_changes_between_members_as_percent_of_their_mean_size": 30.8}, "ωB97M-V against r²SCAN+rVV10": {"on_each_member's_sign": {"agree": 2, "disagree": 0}, "on_each_pair's_order": {"agree": 1, "disagree": 0}, "mean_difference": 0.005, "mean_absolute_difference_as_percent_of_the_mean_size": 2.3, "mean_absolute_difference_in_changes_between_members_as_percent_of_their_mean_size": 23.1}, "RPBE against r²SCAN+rVV10": {"on_each_member's_sign": {"agree": 2, "disagree": 0}, "on_each_pair's_order": {"agree": 0, "disagree": 1}, "mean_difference": 0.495, "mean_absolute_difference_as_percent_of_the_mean_size": 76.7, "mean_absolute_difference_in_changes_between_members_as_percent_of_their_mean_size": 146.2}}}]}